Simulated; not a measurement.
{"formula": "Na6BaI8", "space_group": "Fm-3m", "property": "refractive index and optical absorption", "method": {"name": "r²SCAN+rVV10 by independent particles, moved to HSE06's gap, without excitons, local fields, phonons or spin–orbit coupling", "program": "dft", "known_error": "In our tests on 54 crystals with direct gaps over 1.2 eV, it missed the refractive index measured below the gap by 3% on average, while Abbe numbers were about a quarter too high, and absorption near the edge was often only half the measured."}, "notes": ["The onsets rest on HSE06's gap, which is too narrow in such halides, and leave out excitons, which lower a real edge and so take back part of that error. In our tests on five, that gap lay from 1.5 eV under the measured edge of absorption to 0.3 above it.", "The remaining notes are on the crystal's structure and ground state.", "The gap of a halide in r²SCAN+rVV10 is typically 25 to 35% too narrow, by our tests.", "With spin–orbit coupling a gap in r²SCAN+rVV10 is usually too narrow, so it needn't be nearer the real one than the gap without."], "caution": "Some of these results are doubtful; see the notes after them.", "structure": {"cell": {"a": 12.936}, "sites": [["Na", "24d", 0, 0.25, 0.25], ["Ba", "4a", 0, 0, 0], ["I", "8c", 0.25, 0.25, 0.25], ["I", "24e", 0.2614, 0, 0]], "relaxed_in": "r²SCAN+rVV10", "starting_structure": "a calculated one from the Alexandria database"}, "values": {"refractive_index_at_long_wavelengths": 1.87, "electronic_permittivity": 3.5, "refractive_index_at_589_nm": 1.93, "abbe_number": 24, "onset_of_direct_absorption_at_1_per_μm_eV": 4.66, "onset_above_band_gap_eV": 0.02, "onset_of_direct_absorption_at_10_per_μm_eV": 5.26, "direct_absorption_at_589_nm_per_μm": 0, "efficiency_of_an_ideal_solar_cell_0.5_μm_thick_by_direct_absorption_percent": 0.0}, "ground_state": {"method": "r²SCAN+rVV10", "program": "dft", "energy_above_hull_meV_per_atom": 37, "magnetic_order": "none"}, "notes_on_the_results": {"notes": ["Every transition is moved up by 0.34 eV, which makes the least direct gap 4.64 eV, as in HSE06. That is also its band gap.", "The transition across r²SCAN+rVV10's least direct gap, at Γ, is allowed: its Kane energy 2|p|²/m is 8.94 eV, as a mean over polarisations. That is summed over the 3 transitions within about 0.03 eV of the lowest.", "Up to 12 eV, the mean ε₂, smoothed by 0.1 eV, has peaks of 6.7 at 7.1 eV and 6.9 at 7.6 eV.", "Spin–orbit coupling, which is left out, narrows the least direct gap by 0.36 eV, and may move the onsets by as much."]}, "run_times": {"this_property": ["HSE06 single point with band energies (15 atoms, 2×2×2 k-mesh, bands at 1 k-point): 19 s on 16 vCPUs (AMD EPYC).", "r²SCAN+rVV10 single point with independent-particle optics (15 atoms, 3×3×3 k-mesh, 197 bands, k·p interpolation between the k-points): 41 s on 4 vCPUs (Intel Xeon).", "r²SCAN+rVV10 single point with independent-particle optics (15 atoms, 3×3×3 k-mesh, 1 k-point for the optics, 48 empty bands): 23 s on 4 vCPUs (Intel Xeon).", "Together these used 9.3 vCPU-minutes."]}}